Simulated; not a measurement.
{"formula": "ZrNbO4", "space_group": "C2/m", "property": "band gap", "method": {"name": "HSE06, without phonons or spin–orbit coupling, but for the values that name the coupling", "program": "dft", "known_error": "In our tests on 150 semiconductors to which it gave 1 to 4 eV, HSE06 missed the measured gap by 0.3 eV on average, and was up to about 1 eV too narrow in ionic ones."}, "notes": ["HSE06's band edges were sought on its k-mesh, at points where the ground state's bands lie at or near their edges, and where its own levels pointed to a narrower gap. So a place that symmetry doesn't fix is usually taken from those bands, and is only rough.", "Coordinates of k are in the reciprocal axes of the conventional cell."], "values": {"band_gap_eV": 1.11, "gap_type": "indirect", "valence_top_at": "near k = (1, 0.33, −0.5)", "conduction_bottom_at": "Γ", "least_direct_gap_eV": 1.36, "least_direct_gap_at": "zone-boundary point k = (1, 0, −0.5)", "band_gap_with_spin_orbit_eV": 1.11}, "structure": {"cell": {"a": 13.451, "b": 3.884, "c": 6.87, "beta": 110.43}, "sites": [["Zr", "4i", 0.1924, 0, 0.2674], ["Nb", "4i", 0.0924, 0, 0.6643], ["O", "4i", 0.0561, 0, 0.334], ["O", "4i", 0.1416, 0, 0.9729], ["O", "4i", 0.2578, 0, 0.6501], ["O", "4i", 0.3732, 0, 0.3351]], "relaxed_in": "r²SCAN", "starting_structure": "a calculated one from the Open Quantum Materials Database"}, "ground_state": {"method": "r²SCAN", "program": "dft", "energy_above_hull_meV_per_atom": 110, "band_gap_eV": 0.3, "magnetic_order": "none"}, "notes_on_the_results": {"notes": ["Spin–orbit coupling doesn't change the gap in r²SCAN on this structure, and so is taken not to change HSE06's.", "The remaining notes are on the crystal's structure and ground state.", "Another structure of this formula, one from the Materials Project in space group C2/c, lies 30 meV per atom below the crystal."]}, "run_times": {"this_property": ["HSE06 single point with band energies (12 atoms, 108 k-points, bands at 5 k-points): 25 s on 16 vCPUs (AMD EPYC).", "r²SCAN+SOC single point with band energies (12 atoms, 96 k-points, with a search for the band edges over many further k-points): 13 s on 16 vCPUs (AMD EPYC).", "Together these used 10 vCPU-minutes.", "Of these, the runs added for a study of the band edges with spin–orbit coupling (methods run: r²SCAN+SOC) used 3.5 vCPU-minutes.", "A calculation may also rest on runs that weren't added for it."]}}